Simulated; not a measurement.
{"title": "Later ligand exchange, on hydroxylated α-Al₂O₃(0001), with 15.3 bridging OH per nm²: first Si(OEt)₄ binds at O–H and loses OEt as EtOH; and in this step the grafted group loses OEt as EtOH to another O–H", "sort": "later ligand exchange", "process": "Steps of this sort occur in a precursor's half-cycle of atomic layer deposition. These molecules and this surface are one of many combinations that were calculated for comparison, and need not be a working process.", "equation": "O–H* + O–Si(OEt)₃* → (O)₂Si(OEt)₂* + EtOH", "notation": "A star marks what is bound to the surface. The atoms before a grafted atom count the surface's hydrogens that its ligands have taken, and it may be bonded to more. OEt is ethoxo.", "surface": "hydroxylated α-Al₂O₃(0001), with 15.3 bridging OH per nm², carrying the product of O–H* + Si(OEt)₄ → O–Si(OEt)₃* + EtOH. Its Si atom is bonded to one O of the face's own", "molecules": ["Si(OEt)₄, tetraethoxysilane (TEOS)", "EtOH, ethanol"], "series": [{"series": "on several surfaces: first Si(OEt)₄ binds at X–H and loses OEt as EtOH; and in this step the grafted group loses OEt as EtOH to another X–H", "what_changes": "the surface", "here": "hydroxylated α-Al₂O₃(0001), with 15.3 bridging OH per nm²"}, {"series": "on hydroxylated α-Al₂O₃(0001), with 15.3 bridging OH per nm²: first SiL₄ binds at O–H and loses L as HL; and in this step the grafted group loses L as HL to another O–H", "what_changes": "the ligand L", "here": "OEt"}, {"series": "on hydroxylated α-Al₂O₃(0001), with 15.3 bridging OH per nm²: Si(OEt)₄ loses one OEt after another, the first as it arrives from the gas", "what_changes": "the number of ligands already lost", "here": 1}], "method": {"slab": "The slab was cut from the bulk crystal, with 4 Al–O₃–Al layers, of which the lowest is held. Each outer Al was replaced by three H. Its back is bare and relaxed. The cell has r²SCAN+rVV10's own lattice constants. For this record DFT relaxed all but the 35 held atoms of the slab's 178 (Al₄₉SiC₆H₃₅O₈₇), in a periodic cell of 12.58 by 12.58 Å at 120° (1.37 nm²) that is 25 Å high.", "dft": "Plane-wave PAW DFT in our DFT code, with a cutoff of 540 eV (around which the plane waves fade out), the Γ point alone, Gaussian smearing of 0.01 eV and a dipole correction. Each gas is one molecule in a box, at the same cutoff. Structures were converged on r²SCAN+rVV10's own forces, to 0.03 eV/Å unless a doubt says otherwise, by our optimiser, in which a learned potential only chooses the next point. Each energy is then a single point with a search for lower electronic states, magnetic ones included. The values in HSE06-D3(BJ), rev-vdW-DF2, RPBE and ωB97M-V are such single points on r²SCAN+rVV10's structures, and not those methods' own minima or saddles. RPBE has no dispersion term, so can put a state that dispersion binds, as it does a large adsorbed molecule, far too high.", "search": "Paths were searched with the potential PET-MAD (PET-MAD-S 1.6, learned from r²SCAN without spin), with D3(BJ) added. From 27 choices of reacting atoms it relaxed 224 poses with the bonds half made, tried to climb from 32 of them to saddles, and drove the bonds from 20 other starts, and found 37 paths, repeats included. The choices were of these sorts: at an OH bonded to two Al, with that group's own hydrogen; at an OH bonded to two Al, with the proton of a neighbour, an OH bonded to two Al. A second learned potential made 187 further searches for saddles. The path that is given began as the second potential's proposal. 6 of the lowest paths were then tried in DFT. The record gives one that runs downhill from the gas if there is one, and otherwise the lowest, preferring those without side reactions. Each saddle has a negative curvature in DFT, and was followed down on both sides. A lower path, or another reaction altogether, may exist.", "zero_point_terms": "They are harmonic, from the vibrations of 20 atoms at and around the reacting bonds, with all the others held. Each is for r²SCAN+rVV10's own states, and needn't suit a method whose value is between others.", "warnings": "The optimiser's points go through the program's interface for dynamics, which can warn of a trajectory's energy whenever the search jumps to an unrelated structure. A real change of electronic state at a given structure shows against its single point, and is then listed as a doubt."}, "known_errors": ["This sort of step missed our check against measurements. Against 4 measured apparent activation energies, of silanes with silica's OH and of water with Al–CH₃, with zero-point terms added, r²SCAN+rVV10 was off by 0.27 eV on average (31% of their mean size), and too low in 2. On the same structures the error was 0.26 eV (30%) in HSE06-D3(BJ), 0.28 eV (33%) in rev-vdW-DF2, 0.48 eV (56%) in RPBE. Of 5 differences over 0.3 eV between those cases, r²SCAN+rVV10 had the right sign in 3, and was off by 0.45 eV (55%) on average. One reference was measured in supercritical CO₂, and one is our slope through two measured rates. No barrier of a metal precursor, or on a nitride, was checked. As a rough test of energies, one molecule's ligand exchanges in r²SCAN+rVV10 released this share of a whole cycle's measured heat, which includes the film's condensation: 72% for Al₂O₃.", "In 97 random steps of this kind, searched with one potential, a second search with twice the tries found a path more than 0.1 eV lower, or one with no barrier, in 16, where barriers averaged 0.9 eV. Three slower ones hadn't ended, and neither search can find a mechanism that wasn't among its routes.", "On our structures, mostly of non-metals, VASP's single points repeated 133 of r²SCAN+rVV10's barriers to 0.008 eV on average (1% of their mean size), and 159 reaction energies to 0.012 eV (1%). A finer k-mesh moved such values by under 0.01 eV on average (under 1%), and by 0.17 eV at most.", "Energies are electronic ones, extrapolated to no smearing, with no zero-point, thermal or entropy terms and no spin–orbit coupling. They hold for this slab and coverage, and the slab's size wasn't varied for this case."], "reacting_bonds": {"site_and_mechanism": "at an OH bonded to two Al, with the proton of a neighbour, an OH bonded to two Al", "bonds_to_form": ["H136–O165", "Si154–O128"], "bonds_to_break": ["O116–H136", "Si154–O165"], "pairs_that_the_search_drew_together": ["H150–O116"], "bonds_free_to_break_or_stay": ["O128–H150"]}, "outcome": "One saddle was found on the path.", "values": [{"quantity": "barrier", "definition": "The energy of the saddle less that of the surface before the step.", "eV": {"r²SCAN+rVV10": 1.22, "HSE06-D3(BJ)": 1.24, "rev-vdW-DF2": 1.11, "RPBE": 1.44, "ωB97M-V": 1.31}, "agreement": "The slab's 4 methods with dispersion span 0.20 eV, or 16% of r²SCAN+rVV10's value.", "zero_point_term_to_add_eV": {"r²SCAN+rVV10": -0.12}}, {"quantity": "reverse barrier", "definition": "The energy of the saddle less that of the path's end.", "eV": {"r²SCAN+rVV10": 0.85, "HSE06-D3(BJ)": 0.95, "rev-vdW-DF2": 0.78, "RPBE": 1.2, "ωB97M-V": 0.93}, "agreement": "The slab's 4 methods with dispersion span 0.17 eV, or 20% of r²SCAN+rVV10's value.", "zero_point_term_to_add_eV": {"r²SCAN+rVV10": -0.11}}, {"quantity": "reaction energy", "definition": "The energy of the products apart less that of the surface before the step. It's negative where the step releases energy. The surface after was relaxed from this path's end, and may not be in its lowest form.", "eV": {"r²SCAN+rVV10": 1.1, "HSE06-D3(BJ)": 1.0, "rev-vdW-DF2": 1.0, "RPBE": 0.23, "ωB97M-V": 1.11}, "agreement": "The slab's 4 methods with dispersion agree on the sign, and span 0.11 eV, or 10% of r²SCAN+rVV10's value. RPBE, without dispersion, has the same sign as r²SCAN+rVV10.", "zero_point_term_to_add_eV": {"r²SCAN+rVV10": -0.07}}, {"quantity": "reaction energy to the lowest product found", "definition": "The same equation's energy, to the lowest product of a separate search over sites and conformers, which a learned potential proposed and DFT relaxed. No path to that product was calculated. This case's series take this value. Its route or site, before it relaxed: at an OH bonded to two Al, with the proton of a neighbour, an OH bonded to two Al. In it O116 is bonded to H150, Al112 and Al102; O128 is bonded to Si154, Al109 and Al100; H150 is bonded to O116; Si154 is bonded to O128, O114, O157 and O165.", "eV": {"r²SCAN+rVV10": 1.04, "HSE06-D3(BJ)": 0.93, "rev-vdW-DF2": 0.93, "RPBE": 0.17, "ωB97M-V": 1.04}, "agreement": "The slab's 4 methods with dispersion agree on the sign, and span 0.11 eV, or 11% of r²SCAN+rVV10's value. RPBE, without dispersion, has the same sign as r²SCAN+rVV10."}, {"quantity": "reaction energy before anything leaves", "definition": "The energy of the path's end less that of the surface before the step.", "eV": {"r²SCAN+rVV10": 0.37, "HSE06-D3(BJ)": 0.29, "rev-vdW-DF2": 0.33, "RPBE": 0.24, "ωB97M-V": 0.38}, "agreement": "The slab's 4 methods with dispersion agree on the sign, and span 0.09 eV, or 24% of r²SCAN+rVV10's value. RPBE, without dispersion, has the same sign as r²SCAN+rVV10.", "zero_point_term_to_add_eV": {"r²SCAN+rVV10": -0.01}}, {"quantity": "desorption energy of what leaves", "definition": "The energy of the products apart less that of the path's end. It includes the surface's relaxation afterwards, and no barrier to it was searched for.", "eV": {"r²SCAN+rVV10": 0.73, "HSE06-D3(BJ)": 0.71, "rev-vdW-DF2": 0.68, "RPBE": -0.02, "ωB97M-V": 0.73}, "agreement": "The slab's 4 methods with dispersion agree on the sign, and span 0.05 eV, or 7% of r²SCAN+rVV10's value.", "zero_point_term_to_add_eV": {"r²SCAN+rVV10": -0.06}}], "rate_constants": {"about": "log₁₀ of rates in s⁻¹ over one saddle at one site, by harmonic transition-state theory. Each takes its method's energies, and r²SCAN+rVV10's quantum vibrations of the atoms that the zero-point terms cover, with those under 50 cm⁻¹ raised to that. The spread is that of the methods with dispersion. It isn't the whole error, since tunnelling, other paths, anharmonic motion and the other atoms' entropy are left out. None is given where a barrier is too low for the theory, or from a molecule that the method binds by under 3kT. They haven't been checked against measurements, and aren't rates of growth or etching.", "tables": [{"of": "From the surface before the step over the saddle.", "rates": [{"celsius": 100, "log10_per_second": {"r²SCAN+rVV10": -2.5, "HSE06-D3(BJ)": -2.8, "rev-vdW-DF2": -1.0, "RPBE": -5.5, "ωB97M-V": -3.8}, "spread_in_decades": 2.8}, {"celsius": 200, "log10_per_second": {"r²SCAN+rVV10": 0.6, "HSE06-D3(BJ)": 0.4, "rev-vdW-DF2": 1.8, "RPBE": -1.8, "ωB97M-V": -0.4}, "spread_in_decades": 2.2}, {"celsius": 300, "log10_per_second": {"r²SCAN+rVV10": 2.6, "HSE06-D3(BJ)": 2.4, "rev-vdW-DF2": 3.6, "RPBE": 0.6, "ωB97M-V": 1.8}, "spread_in_decades": 1.8}, {"celsius": 400, "log10_per_second": {"r²SCAN+rVV10": 4.0, "HSE06-D3(BJ)": 3.9, "rev-vdW-DF2": 4.9, "RPBE": 2.4, "ωB97M-V": 3.3}, "spread_in_decades": 1.6}]}, {"of": "Backwards from the path's end over the saddle. The molecule can desorb instead, so this doesn't rank gases by how readily they react.", "rates": [{"celsius": 100, "log10_per_second": {"r²SCAN+rVV10": 1.7, "HSE06-D3(BJ)": 0.3, "rev-vdW-DF2": 2.6, "RPBE": null, "ωB97M-V": 0.6}, "spread_in_decades": 2.3}, {"celsius": 200, "log10_per_second": {"r²SCAN+rVV10": 3.7, "HSE06-D3(BJ)": 2.6, "rev-vdW-DF2": 4.5, "RPBE": null, "ωB97M-V": 2.9}, "spread_in_decades": 1.9}, {"celsius": 300, "log10_per_second": {"r²SCAN+rVV10": 5.1, "HSE06-D3(BJ)": 4.2, "rev-vdW-DF2": 5.7, "RPBE": null, "ωB97M-V": 4.4}, "spread_in_decades": 1.5}, {"celsius": 400, "log10_per_second": {"r²SCAN+rVV10": 6.0, "HSE06-D3(BJ)": 5.3, "rev-vdW-DF2": 6.5, "RPBE": null, "ωB97M-V": 5.4}, "spread_in_decades": 1.2}]}]}, "notes": ["Where two minima follow each other on the path, the saddle between them wasn't located. They can differ in conformation or in bonding."], "states": {"about": "All of these are r²SCAN+rVV10's, unless a key names another method. An atom's number is its place in the cell, and a bonded neighbour is any atom within about 1.3 times the sum of the covalent radii, which at a saddle can be a mere contact. Energies count from the surface before the step, with any arriving gas far away. An imaginary wavenumber is from DFT's curvature along a direction that the optimiser's model gave, so its size is a lower limit. Stiff vibrations are the harmonic ones above 1300 cm⁻¹, of the atoms around the reacting bonds alone. A slab's gap and edges are those of the whole thin slab at its k-points, surface states and underside included, so they aren't the material's own. Where a molecule has no bound empty level, its LUMO is a state of its box. The dipole is the whole cell's, and is positive where its positive end is on top.", "in_order": [{"state": "the surface before the step", "is": "a minimum", "energy_eV": 0.0, "lengths_Å": {"H136–O165": 4.38, "Si154–O128": 3.15, "O116–H136": 0.96, "Si154–O165": 1.64, "H150–O116": 2.12, "O128–H150": 0.97}, "bonded_neighbours_Å": {"O116": "H136 0.96, Al112 1.83, Al102 1.94", "O128": "H150 0.97, Al109 1.81, Al100 1.91", "H136": "O116 0.96", "H150": "O128 0.97", "Si154": "O114 1.61, O165 1.64, O173 1.65, O157 1.65", "O165": "C164 1.43, Si154 1.64"}, "bader_charges_e": {"O116": -1.43, "O128": -1.5, "H136": 0.56, "H150": 0.62, "Si154": 3.33, "O165": -1.42}, "gap_eV": {"r²SCAN+rVV10": 4.91, "HSE06-D3(BJ)": 5.47}, "band_edges_from_the_vacuum_eV": {"r²SCAN+rVV10": {"highest_filled": -5.3, "lowest_empty": -0.38}, "HSE06-D3(BJ)": {"highest_filled": -6.06, "lowest_empty": -0.58}}, "dipole_e_Å": 1.04}, {"state": "the path's start", "is": "a minimum", "energy_eV": 0.0, "lengths_Å": {"H136–O165": 4.38, "Si154–O128": 3.16, "O116–H136": 0.96, "Si154–O165": 1.64, "H150–O116": 2.12, "O128–H150": 0.97}}, {"state": "intermediate 1", "is": "a minimum", "energy_eV": 0.0, "lengths_Å": {"H136–O165": 4.37, "Si154–O128": 3.16, "O116–H136": 0.96, "Si154–O165": 1.64, "H150–O116": 2.12, "O128–H150": 0.97}}, {"state": "the saddle", "is": "a saddle", "energy_eV": 1.22, "lengths_Å": {"H136–O165": 1.75, "Si154–O128": 1.79, "O116–H136": 0.99, "Si154–O165": 1.75, "H150–O116": 1.16, "O128–H150": 1.35}, "angles_deg": {"O116–H136–O165": 136, "Si154–O165–H136": 114, "O165–Si154–O128": 84, "H150–O128–Si154": 101}, "imaginary_wavenumber_per_cm": 704, "bonded_neighbours_Å": {"O116": "H136 0.99, H150 1.16, Al112 1.91, Al102 2.03", "O128": "Si154 1.79, Al109 1.84, Al100 2.05", "H136": "O116 0.99", "H150": "O116 1.16", "Si154": "O157 1.69, O173 1.71, O114 1.75, O165 1.75, O128 1.79", "O165": "C164 1.42, Si154 1.75"}, "bader_charges_e": {"O116": -1.42, "O128": -1.62, "H136": 0.64, "H150": 0.64, "Si154": 3.32, "O165": -1.37}, "gap_eV": {"r²SCAN+rVV10": 4.94, "HSE06-D3(BJ)": 5.69}, "dipole_e_Å": 0.45}, {"state": "the path's end", "is": "a minimum", "energy_eV": 0.37, "lengths_Å": {"H136–O165": 0.98, "Si154–O128": 1.61, "O116–H136": 1.74, "Si154–O165": 3.6, "H150–O116": 0.97, "O128–H150": 2.14}, "bonded_neighbours_Å": {"O116": "H150 0.97, Al112 1.82, Al102 1.93", "O128": "Si154 1.61, Al109 1.83, Al100 2.12", "H136": "O165 0.98", "H150": "O116 0.97", "Si154": "O128 1.61, O114 1.63, O173 1.64, O157 1.65", "O165": "H136 0.98, C164 1.42"}, "bader_charges_e": {"O116": -1.48, "O128": -1.7, "H136": 0.62, "H150": 0.61, "Si154": 3.32, "O165": -1.2}, "gap_eV": {"r²SCAN+rVV10": 5.17, "HSE06-D3(BJ)": 5.78}, "dipole_e_Å": 0.78}, {"state": "the surface after the step", "is": "a minimum", "lengths_Å": {"Si154–O128": 1.6, "H150–O116": 0.97, "O128–H150": 2.15}, "stiff_vibrations_per_cm": [3719], "bonded_neighbours_Å": {"O116": "H150 0.97, Al112 1.80, Al102 1.90", "O128": "Si154 1.60, Al109 1.83, Al100 2.12", "H150": "O116 0.97", "Si154": "O128 1.60, O114 1.63, O173 1.64, O157 1.66"}, "bader_charges_e": {"O116": -1.49, "O128": -1.7, "H150": 0.61, "Si154": 3.32}, "gap_eV": {"r²SCAN+rVV10": 5.12, "HSE06-D3(BJ)": 5.74}, "band_edges_from_the_vacuum_eV": {"r²SCAN+rVV10": {"highest_filled": -5.55, "lowest_empty": -0.42}, "HSE06-D3(BJ)": {"highest_filled": -6.31, "lowest_empty": -0.57}}, "dipole_e_Å": 0.85}, {"state": "the leaving gas", "is": "a molecule of C₂H₆O", "lengths_Å": {"H136–O165": 0.96}, "bonded_neighbours_Å": {"H136": "O165 0.96", "O165": "H136 0.96, C164 1.43"}, "bader_charges_e": {"H136": 0.56, "O165": -1.11}, "homo_lumo_gap_eV": {"r²SCAN+rVV10": 6.35, "HSE06-D3(BJ)": 6.97}}]}, "structures": {"about": "Positions in Å of the reacting groups and the atoms that hold them, with the vacuum along +z. The slab is periodic in its plane, so two bonded atoms may be printed a cell apart. The minima and saddles are r²SCAN+rVV10's.", "the path's start": "Al100 1.80 5.16 11.41; Al102 6.30 3.63 11.38; Al109 3.58 3.13 11.72; Al112 7.16 6.25 11.72; O114 1.62 6.70 12.76; O116 6.04 5.11 12.61; O128 3.18 4.65 12.62; H136 6.44 4.82 13.43; H150 3.93 5.28 12.63; Si154 1.60 6.74 14.37; O157 1.13 5.30 15.01; C163 4.30 8.96 15.93; C164 3.29 7.87 16.18; O165 3.06 7.14 14.98; H166 5.24 8.53 15.56; H167 3.92 9.66 15.18; H168 4.51 9.51 16.85; H169 3.66 7.16 16.94; H170 2.35 8.29 16.55; O173 0.51 7.83 14.94", "the saddle": "Al100 1.81 5.20 11.38; Al102 6.29 3.58 11.35; Al109 3.58 3.13 11.73; Al112 7.13 6.26 11.70; O114 1.82 6.50 12.76; O116 5.82 5.16 12.54; O128 3.40 4.75 12.59; H136 5.74 5.15 13.52; H150 4.67 5.13 12.41; Si154 2.90 5.80 13.95; O157 1.79 4.83 14.77; C163 5.86 6.80 15.94; C164 4.87 5.65 15.97; O165 4.43 5.30 14.66; H166 6.69 6.59 15.26; H167 5.37 7.71 15.60; H168 6.27 6.97 16.94; H169 5.34 4.76 16.40; H170 4.01 5.92 16.60; O173 2.93 7.20 14.91", "the path's end": "Al100 1.75 5.17 11.31; Al102 6.29 3.63 11.42; Al109 3.59 3.14 11.77; Al112 7.18 6.24 11.72; O114 1.73 6.59 12.78; O116 6.03 5.14 12.60; O128 3.21 4.63 12.76; H136 5.78 4.54 14.22; H150 5.14 5.52 12.53; Si154 2.57 5.65 13.82; O157 1.51 4.93 14.86; C163 7.34 5.38 15.85; C164 6.06 4.62 16.15; O165 5.54 3.99 15.00; H166 8.09 4.70 15.42; H167 7.14 6.18 15.13; H168 7.76 5.83 16.76; H169 6.25 3.84 16.90; H170 5.32 5.31 16.57; O173 3.64 6.42 14.81"}, "run_times": ["search for the lowest product with the learned potential PET-MAD and D3(BJ), 2 runs (178 to 187 atoms): 783 to 832 s each on 16 vCPUs (AMD EPYC, Intel Xeon).", "first guesses at the step's saddles with the learned potential PET-MAD and D3(BJ), 2 runs (178 to 187 atoms): 697 to 853 s each on 16 vCPUs (AMD EPYC).", "relaxations with a learned potential, and not DFT, 2 runs (169 to 178 atoms): 24 to 77 s each on one shared H100.", "checks of the proposed structures with the learned potential PET-MAD and D3(BJ), 3 runs (178 to 187 atoms): 57 to 207 s each on 8 vCPUs (AMD EPYC).", "r²SCAN+rVV10 relaxation in our DFT code, with the learned potential PET-MAD choosing the steps, 11 runs (154 to 178 atoms): 35 to 398 s each on 16 vCPUs (AMD EPYC, Intel Xeon).", "r²SCAN+rVV10 single point in our DFT code, with a search for lower electronic states, 15 runs (154 to 178 atoms): 46 to 121 s each on 16 vCPUs (AMD EPYC, AMD EPYC 9755, Intel Xeon).", "r²SCAN+rVV10 relaxation of a molecule in our DFT code, with the learned potential PET-MAD choosing the steps (33 atoms): 28 s on 16 vCPUs (AMD EPYC).", "r²SCAN+rVV10 single point of a molecule in our DFT code, with a search for lower electronic states (33 atoms): 28 s on 16 vCPUs (AMD EPYC).", "search for the step's paths with the learned potential PET-MAD and D3(BJ) (178 atoms): 12,027 s on 16 vCPUs (AMD EPYC).", "searches for saddles and their ends with a learned potential, and not DFT, 3 runs (178 atoms): 25 to 285 s each on one shared H100.", "turning groups about their bonds, with no energies: 3 s on 4 vCPUs (AMD EPYC).", "r²SCAN+rVV10 search for saddles and their ends in our DFT code, with the learned potential PET-MAD choosing the steps (178 atoms): 3,782 s on 16 vCPUs (Intel Xeon).", "r²SCAN+rVV10 relaxation of a molecule in our DFT code, with the learned potential PET-MAD choosing the steps, 2 runs (9 atoms): 18 to 31 s each on 8 vCPUs (AMD EPYC, Intel Xeon).", "r²SCAN+rVV10 single point of a molecule in our DFT code, with a search for lower electronic states, 2 runs (9 atoms): 29 to 34 s each on 8 vCPUs (AMD EPYC, Intel Xeon).", "rev-vdW-DF2 single point in our DFT code, with a search for lower electronic states, 2 runs (169 to 178 atoms): 72 to 82 s each on 16 vCPUs (AMD EPYC 9755, Intel Xeon).", "RPBE single point in our DFT code, with a search for lower electronic states, 2 runs (169 to 178 atoms): 38 to 43 s each on 16 vCPUs (AMD EPYC 9755, Intel Xeon).", "HSE06-D3(BJ) single point in our DFT code, with a search for lower electronic states, 2 runs (169 to 178 atoms): 31 to 33 s each on one H100.", "ωB97M-V single point in our DFT code, with a search for lower electronic states, 2 runs (169 to 178 atoms): 25 to 26 s each on one H100.", "rev-vdW-DF2 single point of a molecule in our DFT code, with a search for lower electronic states (9 atoms): 19 s on 8 vCPUs (AMD EPYC).", "RPBE single point of a molecule in our DFT code, with a search for lower electronic states (9 atoms): 9 s on 8 vCPUs (AMD EPYC 9755).", "HSE06-D3(BJ) single point of a molecule in our DFT code, with a search for lower electronic states (9 atoms): 22 s on 8 vCPUs (AMD EPYC).", "ωB97M-V single point of a molecule in our DFT code, with a search for lower electronic states (9 atoms): 63 s on 8 vCPUs (AMD EPYC).", "rev-vdW-DF2 single points on 3 structures in our DFT code, with a search for lower electronic states (178 atoms): 117 s on 16 vCPUs (AMD EPYC).", "RPBE single points on 3 structures in our DFT code, with a search for lower electronic states (178 atoms): 125 s on 16 vCPUs (Intel Xeon).", "HSE06-D3(BJ) single points on 3 structures in our DFT code, with a search for lower electronic states (178 atoms): 89 s on one H100.", "ωB97M-V single points on 3 structures in our DFT code, with a search for lower electronic states (178 atoms): 72 s on one H100.", "r²SCAN+rVV10 force constants by finite differences in our DFT code, 4 runs (169 to 178 atoms): 802 to 1,302 s each on 16 vCPUs (AMD EPYC, Intel Xeon).", "r²SCAN+rVV10 force constants by finite differences in our DFT code (9 atoms): 214 s on 8 vCPUs (AMD EPYC 9755)."]}